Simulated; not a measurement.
{"formula": "SrPt3P", "space_group": "P4/nmm", "property": "surface energy and work function", "of": {"face": "(2 0 1)", "termination": "P, with Pt at 0.36 Å beneath it as cut"}, "method": {"name": "r²SCAN on a slab", "program": "dft", "known_error": "In our r²SCAN tests, work functions were 0.2 eV too low on average and up to 0.7 (37 faces of 16 crystals), and five elements' mean surface energies within 21% of measurement; compounds' are untested."}, "notes": ["The surface stress is rough: in our test on one face of a metal, it went from 0.8 to 1.9 N/m with the mesh and the thickness.", "The cut breaks 16.7 Sr–Pt (3.01 to 3.40 Å), 11.1 Pt–Pt (2.85 to 2.92 Å), 5.6 Pt–P (2.39 Å) and 5.6 Sr–P (3.28 Å) bonds per nm², for the two new faces together.", "The slab is bare and stoichiometric. A learned potential (PET-OMat) chose its cut and starting positions, from which r²SCAN relaxed it. A reconstruction may have been missed, and no other thickness was tried.", "The values leave out spin–orbit coupling."], "structure": {"origin_choice": 2, "cell": {"a": 5.834, "c": 5.416}, "sites": [["Sr", "2a", 0.75, 0.25, 0], ["Pt", "2c", 0.25, 0.25, 0.1367], ["Pt", "4e", 0, 0, 0.5], ["P", "2c", 0.25, 0.25, 0.724]], "relaxed_in": "r²SCAN", "starting_structure": "a calculated one from the Materials Cloud three-dimensional crystals database, as copied in the data set Massive Atomic Diversity", "slab": {"atoms": 40, "thickness_A": 10.3, "surface_cell": {"a": 5.83, "b": 12.3, "gamma": 90.0}}}, "values": {"surface_energy_J_per_m2": 0.88, "work_function_eV": 4.17, "tensile_surface_stress_averaged_over_directions_N_per_m": 1.7, "outer_atoms_move_out_from_slab_middle_A": {"P": -0.14}}, "ground_state": {"method": "r²SCAN", "program": "dft", "energy_above_hull_meV_per_atom": 0, "magnetic_order": "none"}, "run_times": {"this_property": ["The learned potential PET-OMat, first guess at the structure, which DFT may not use (10 atoms): 8 s on 4 vCPUs (AMD EPYC).", "The learned potential PET-OMat, screening and relaxations of candidate slabs, 3 runs (at most 112 atoms): from 61 s (1 face) to 4.0 min (13 faces) on 16 vCPUs (AMD EPYC), summing to 6.2 min.", "r²SCAN relaxation in a fixed cell, 3 runs (cell with vacuum): from 37 s (30 atoms, 49 k-points, 5 steps) to 4.8 min (60 atoms, 28 k-points, 6 steps) on 16 vCPUs, summing to 7.1 min.", "r²SCAN single point, 6 runs: from 13 s (10 atoms, 1,200 k-points) to 2.2 min (60 atoms, 50 k-points, cell with vacuum) on 16 vCPUs (AMD EPYC), summing to 5.2 min.", "Together these used 5.0 vCPU-hours.", "These runs were for 3 cuts of its faces together."]}}